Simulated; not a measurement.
{"formula": "BaY2Te4", "space_group": "Pnma", "property": "point defect", "of": {"defect": "Mg on Y's site", "site": ["Y", "4c", 0.059, 0.25, 0.3906]}, "method": {"name": "r²SCAN+rVV10 supercell at one k-point, searched from several starting structures in PBEsol, corrected for its size, and set against HSE06's band edges", "program": "VASP 6.6.1, with our DFT code for the band edges and the permittivity, and pydefect 0.10.1 for the correction", "known_error": "Twenty-four acceptors' levels were 0.26 eV from measured ones on average, and mostly too deep; formation energies were 0.5 eV off for Schottky and Frenkel pairs, nearly all in halides, and a like calculation of neutral oxygen vacancies was 0.8 eV off."}, "notes": ["Only the nearest neighbours are listed, so longer bonds may be left out.", "The remaining notes are on the crystal's structure and ground state.", "Without spin–orbit coupling, a narrow gap in r²SCAN+rVV10 of a compound of Sb, Te, Hg or Tl can be too wide as well as too narrow.", "With spin–orbit coupling a gap in r²SCAN+rVV10 is usually too narrow, so it needn't be nearer the real one than the gap without."], "caution": "Some of these results are doubtful; see the notes after them.", "structure": {"cell": {"a": 13.708, "b": 4.458, "c": 16.193}, "sites": [["Ba", "4c", 0.2385, 0.25, 0.1695], ["Y", "4c", 0.059, 0.25, 0.3906], ["Y", "4c", 0.0815, 0.25, 0.9036], ["Te", "4c", 0.0914, 0.25, 0.5765], ["Te", "4c", 0.2956, 0.25, 0.8387], ["Te", "4c", 0.3723, 0.25, 0.5292], ["Te", "4c", 0.4726, 0.25, 0.284]], "relaxed_in": "r²SCAN+rVV10", "starting_structure": "a measured one from the Crystallography Open Database"}, "values": {"host_band_gap_eV": 1.41, "stable_charges": [0, -1], "transition_levels": [{"charges": "0/-1", "above_valence_band_eV": 0.03, "below_conduction_band_eV": 1.38, "kind": "shallow acceptor"}], "formation_energy_with_fermi_level_at_valence_band_top_eV": {"+1": 1.18, "0": 0.85, "-1": 0.89}, "formation_energy_with_fermi_level_in_mid_gap_eV": 0.18, "growth_for_these_energies": {"favours_the_defect": "most", "chemical_potentials_from_elements_at_0_K_eV": {"Mg": -1.97, "Y": -4.22}, "in_equilibrium_with": ["solid MgTe from the Materials Project", "solid MgTe₂ from the Materials Project", "solid Ba₂MgTe₃ from Alexandria"]}}, "ground_state": {"method": "r²SCAN+rVV10", "program": "our DFT code", "energy_above_hull_meV_per_atom": 0, "magnetic_order": "none"}, "notes_on_the_results": {"notes": ["Charges from +1 to −1 were calculated, in a supercell of 84 atoms whose images lie 13.4 Å apart. There, at one mean-value k-point, away from Γ, VASP relaxed ten defect structures with PBEsol, and then, with r²SCAN+rVV10, the best at each charge that the defect held. A relaxation stops, often at its first step in the second functional, once it is predicted to gain under 4 meV more in the first or 8 meV in the second, and that gain is counted. One that runs out of steps may have up to 50 meV left. The size correction (after Kumagai and Oba) uses a static permittivity of 14.2 to 15.8 by axis. Of two sites it is on the one that is lowest at a charge of −1, by 0.09 eV in PBEsol. Its other charges were started only there, and on another site its levels may differ.", "Aligned by the mean electrostatic potential, HSE06's valence-band top lies 0.22 eV below r²SCAN+rVV10's, and its conduction-band bottom 0.11 eV above r²SCAN+rVV10's, whose gap is 1.08 eV with the supercell's settings. These values leave out spin–orbit coupling, which narrows the ground state's gap by 0.20 eV. Unless it is said below, a deep level stays put while those edges move, so its depth changes by that edge's shift.", "The level (0/−1) is shallow: no deeper state of its hole was found by a search that began in PBEsol, and a hydrogen-like model with a calculated band mass of 0.52 free-electron masses binds it by roughly 0.032 eV. No positive state was found to be stable in the gap (though the crossing (+1/−1) lies only 0.15 eV inside the valence band).", "At a charge of −1, it has 6 Te at 2.95 to 3.09 Å, where Y had 6 Te at 3.04 to 3.11 Å.", "At a charge of +1 it or the atoms near it can rearrange, but the best such structure that was found misses being stable by 0.33 eV where it comes nearest: it has 6 Te at 2.79 to 3.11 Å, where Y had 6 Te at 3.04 to 3.11 Å, and lies 0.5 Å off the site, and 2 Te atoms have moved 0.6 to 0.7 Å towards the defect's site, and two Te have formed a bond of 2.88 Å.", "With the Fermi level less than 0.52 eV below the conduction-band bottom its energy is below zero, so it would form until it had pushed the Fermi level back.", "The remaining notes are on the crystal's structure and ground state.", "The ground state's band edges weren't searched for again with spin–orbit coupling, so its gap with that may be too wide."]}, "run_times": {"this_property": ["Our DFT code, r²SCAN single point (28 atoms, 12 k-points): 37 s on 4 vCPUs (AMD EPYC).", "Our DFT code, r²SCAN single point (28 atoms, 60 k-points): 29 s on 16 vCPUs (AMD EPYC).", "Our DFT code, r²SCAN single point with band energies, 2 runs (28 atoms, 12 k-points): 16 s (bands at 7 k-points) and 62 s (bands at 76 k-points) on 16 vCPUs (AMD EPYC).", "Our DFT code, HSE06 single point with band energies (28 atoms, 6 k-points, bands at 2 k-points): 6.2 min on 32 vCPUs (Intel Xeon).", "Our DFT code, r²SCAN single point with band energies (28 atoms, 24 k-points, bands at 4 k-points): 62 s on 4 vCPUs (Intel Xeon Platinum 8259CL).", "Our DFT code, r²SCAN DFPT Γ-point phonons, permittivity and Born charges with their ground state (28 atoms, 24 k-points, further k-points of its own for the field's response): 13 s on one H100 GPU.", "pydefect, finite-size charge corrections, 15 runs: 2 to 5 s each on 4 vCPUs (AMD EPYC), summing to 45 s.", "Its runs, timed or not, include those on the perfect crystal, and any on an element, but not those behind its hull of competing phases."]}}